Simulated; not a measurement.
{"formula": "AgTh2(PO4)3", "space_group": "Cc", "property": "electric field gradients and quadrupole couplings", "method": {"name": "r²SCAN", "program": "dft", "known_error": "In our tests on 74 crystals, 83 quadrupole couplings of various elements lay typically 10% from the measured ones, and within 25% four times in five, though small ones can be far off."}, "notes": ["The gradients are for atoms at rest. Vzz is the tensor's principal value of largest size. A coupling is the size of eQVzz/h, for the isotope's tabulated quadrupole moment Q (Stone, IAEA, INDC(NDS)-0833, 2021). A site's number counts its element's sites in the structure's order.", "Spin–orbit coupling is left out, which can move the gradients at and beside Th. In our tests it moved some heavy elements' by next to nothing, and Bi's in Bi₂Se₃ by over half.", "We haven't compared a gradient at Th1 and Th2 with measurement, so the known error doesn't cover it.", "The remaining notes are on the crystal's structure and ground state.", "r²SCAN puts Cu's and Ag's filled d levels too high, so such a compound's gap is typically 0.8 to 1.5 eV too narrow, and can close."], "caution": "Some of these results are doubtful; see the notes after them.", "values": {"sites": {"Ag": {"Vzz_1e21_V_per_m2": 6.55, "asymmetry": 0.83}, "Th1": {"Vzz_1e21_V_per_m2": 33.2, "asymmetry": 0.53, "isotope": "229Th", "quadrupole_coupling_size_MHz": 2498, "highest_NQR_line_MHz": 713}, "Th2": {"Vzz_1e21_V_per_m2": 24.5, "asymmetry": 0.82, "isotope": "229Th", "quadrupole_coupling_size_MHz": 1842, "highest_NQR_line_MHz": 502}, "P1": {"Vzz_1e21_V_per_m2": 2.0, "asymmetry": 0.53}, "P2": {"Vzz_1e21_V_per_m2": 2.63, "asymmetry": 0.88}, "P3": {"Vzz_1e21_V_per_m2": -1.63, "asymmetry": 0.08}, "O1": {"Vzz_1e21_V_per_m2": 7.43, "asymmetry": 0.49, "Vzz_axis": "towards a neighbouring P", "isotope": "17O", "quadrupole_coupling_size_MHz": 4.6, "highest_NQR_line_MHz": 1.32}, "O2": {"Vzz_1e21_V_per_m2": 7.05, "asymmetry": 0.31, "Vzz_axis": "towards a neighbouring P", "isotope": "17O", "quadrupole_coupling_size_MHz": 4.37, "highest_NQR_line_MHz": 1.29}, "O3": {"Vzz_1e21_V_per_m2": 8.14, "asymmetry": 0.42, "Vzz_axis": "towards a neighbouring P", "isotope": "17O", "quadrupole_coupling_size_MHz": 5.04, "highest_NQR_line_MHz": 1.46}, "O4": {"Vzz_1e21_V_per_m2": 8.53, "asymmetry": 0.16, "Vzz_axis": "towards a neighbouring P", "isotope": "17O", "quadrupole_coupling_size_MHz": 5.28, "highest_NQR_line_MHz": 1.58}, "O5": {"Vzz_1e21_V_per_m2": 8.01, "asymmetry": 0.49, "Vzz_axis": "towards a neighbouring P", "isotope": "17O", "quadrupole_coupling_size_MHz": 4.96, "highest_NQR_line_MHz": 1.43}, "O6": {"Vzz_1e21_V_per_m2": 8.14, "asymmetry": 0.51, "Vzz_axis": "towards a neighbouring P", "isotope": "17O", "quadrupole_coupling_size_MHz": 5.04, "highest_NQR_line_MHz": 1.44}, "O7": {"Vzz_1e21_V_per_m2": 8.32, "asymmetry": 0.46, "Vzz_axis": "towards a neighbouring P", "isotope": "17O", "quadrupole_coupling_size_MHz": 5.15, "highest_NQR_line_MHz": 1.49}, "O8": {"Vzz_1e21_V_per_m2": 8.03, "asymmetry": 0.58, "Vzz_axis": "towards a neighbouring P", "isotope": "17O", "quadrupole_coupling_size_MHz": 4.97, "highest_NQR_line_MHz": 1.41}, "O9": {"Vzz_1e21_V_per_m2": 8.8, "asymmetry": 0.06, "Vzz_axis": "towards a neighbouring P", "isotope": "17O", "quadrupole_coupling_size_MHz": 5.45, "highest_NQR_line_MHz": 1.63}, "O10": {"Vzz_1e21_V_per_m2": 8.69, "asymmetry": 0.36, "Vzz_axis": "towards a neighbouring P", "isotope": "17O", "quadrupole_coupling_size_MHz": 5.38, "highest_NQR_line_MHz": 1.57}, "O11": {"Vzz_1e21_V_per_m2": 7.86, "asymmetry": 0.29, "Vzz_axis": "towards a neighbouring P", "isotope": "17O", "quadrupole_coupling_size_MHz": 4.86, "highest_NQR_line_MHz": 1.44}, "O12": {"Vzz_1e21_V_per_m2": 7.7, "asymmetry": 0.11, "Vzz_axis": "towards a neighbouring P", "isotope": "17O", "quadrupole_coupling_size_MHz": 4.77, "highest_NQR_line_MHz": 1.43}}}, "structure": {"cell": {"a": 17.494, "b": 6.818, "c": 8.164, "beta": 100.72}, "sites": [["Ag", "4a", 0.006, 0.0919, -0.0125], ["Th", "4a", 0.1247, 0.4054, 0.6497], ["Th", "4a", 0.319, 0.0904, 0.5761], ["P", "4a", 0.1604, 0.0861, 0.3051], ["P", "4a", 0.2814, 0.4151, 0.9266], ["P", "4a", 0.4738, 0.1009, 0.8505], ["O", "4a", 0.002, 0.257, 0.4952], ["O", "4a", 0.0413, 0.4507, 0.8643], ["O", "4a", 0.1091, 0.0964, 0.7787], ["O", "4a", 0.1239, 0.2527, 0.1923], ["O", "4a", 0.173, 0.1471, 0.4918], ["O", "4a", 0.1954, 0.459, 0.9418], ["O", "4a", 0.2449, 0.0445, 0.285], ["O", "4a", 0.2685, 0.3505, 0.7399], ["O", "4a", 0.3143, 0.2481, 0.0408], ["O", "4a", 0.3312, 0.4008, 0.4536], ["O", "4a", 0.3969, 0.0045, 0.3629], ["O", "4a", 0.4544, 0.1959, 0.6773]], "relaxed_in": "r²SCAN", "starting_structure": "a guess, made by putting other elements into another crystal's structure, and relaxing or resizing it with learned potentials"}, "ground_state": {"method": "r²SCAN", "program": "dft", "energy_above_hull_meV_per_atom": 0, "magnetic_order": "none"}, "notes_on_the_results": {"notes": ["By Löwdin's projections, O10's p orbital along the axis of Vzz holds 1.54 electrons, and the two across it 1.76 each on average; O4's p orbital along the axis of Vzz holds 1.54 electrons, and the two across it 1.76 each on average; O9's p orbital along the axis of Vzz holds 1.53 electrons, and the two across it 1.76 each on average. These counts move charge from anions to cations, so they compare only between sites with like neighbours, and to about 0.03 electron. In our tests such counts followed large changes of a gradient, but not always those of about 10%.", "Where the asymmetry is near 1, Vzz's sign and axis say little."]}, "run_times": {"this_property": ["r²SCAN single point with electric field gradients (36 atoms, 100 k-points): 13 s on 16 vCPUs (AMD EPYC).", "r²SCAN single point (36 atoms, 100 k-points): 56 s on 16 vCPUs (Intel Xeon).", "Together these used 18 vCPU-minutes."]}}